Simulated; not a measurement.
{"formula": "SrGeO3", "space_group": "P2_1/c", "property": "elastic stiffness", "method": {"name": "r²SCAN, from the stresses under strains of about 1% with the atoms relaxed, at 0 K", "program": "dft", "known_error": "In our tests of r²SCAN on semiconductors and insulators without moments, the bulk modulus was typically 6% from the measured one (167 crystals), and the shear modulus 4%, mostly too high (57)."}, "notes": ["The constants are the independent ones, in Voigt's notation, with x along a and y in the plane of a and b.", "The first three moduli are a polycrystal's, as Hill's means of Reuss's and Voigt's bounds, and they give the sound speeds and the Debye temperature. The hydrostatic bulk modulus is a single crystal's, in the limit of zero pressure. The minimum conductivity is Cahill's estimate of what vibrations alone would carry in the same solid fully disordered, at high temperature, and isn't the crystal's.", "An elastically stable crystal can still have unstable vibrations.", "The remaining notes are on the crystal's structure and ground state.", "The gap in r²SCAN is typically 20 to 30% too narrow, by our tests."], "caution": "Some of these results are doubtful; see the notes after them.", "structure": {"cell": {"a": 5.76, "b": 7.139, "c": 8.51, "beta": 122.1}, "sites": [["Sr", "4e", 0.1203, 0.0724, 0.3681], ["Ge", "4e", 0.3776, 0.581, 0.5852], ["O", "4e", 0.1057, 0.7317, 0.4599], ["O", "4e", 0.3066, 0.1094, 0.917], ["O", "4e", 0.4721, 0.5191, 0.805]], "relaxed_in": "r²SCAN", "starting_structure": "a calculated one from the Open Quantum Materials Database"}, "values": {"bulk_modulus_GPa": 66.0, "shear_modulus_GPa": 32.4, "young_modulus_GPa": 83.6, "poisson_ratio": 0.29, "elastically_stable": true, "elastic_constants_GPa": {"C11": 85.9, "C12": 37.4, "C13": 54.6, "C22": 106, "C23": 46.0, "C33": 170, "C44": 39.8, "C55": 50.3, "C66": 26.2, "C15": -27.1, "C25": 5.6, "C35": 13.6, "C46": 14.1}, "density_g_per_cm3": 4.67, "hydrostatic_bulk_modulus_GPa": 61.1, "bulk_modulus_bounds_GPa": [61.1, 70.9], "shear_modulus_bounds_GPa": [26.6, 38.2], "universal_anisotropy_index": 2.3, "bulk_over_shear_modulus": 2.04, "young_moduli_along_x_y_z_GPa": [42.2, 81.9, 112], "linear_compressibilities_along_x_y_z_per_TPa": [10.5, 5.16, 0.74], "longitudinal_sound_speed_km_per_s": 4.84, "transverse_sound_speed_km_per_s": 2.64, "mean_sound_speed_km_per_s": 2.94, "debye_temperature_K": 356, "minimum_lattice_thermal_conductivity_W_per_m_K": 0.93}, "measured": ["Measured on SrGeO3 (Pm-3m): bulk modulus 194 GPa (powder X-ray diffraction in a diamond anvil cell).", "Measured on SrGeO3 (Pm-3m): bulk modulus 203 GPa (powder, synchrotron X-ray diffraction at 22-55 GPa).", "Measured on SrGeO3 (triclinic, P-1): density 4.47 g/cm³ (direct density measurement)."], "ground_state": {"method": "r²SCAN", "program": "dft", "energy_above_hull_meV_per_atom": 91, "magnetic_order": "none"}, "notes_on_the_results": {"notes": ["The crystal is so anisotropic that its polycrystal's shear modulus, and what follows from that, is only a rough guide.", "The remaining notes are on the crystal's structure and ground state.", "The crystal lies 91 meV per atom above another structure of this formula, a measured one (COD 1530475) in space group P-1."]}, "run_times": {"this_property": ["r²SCAN relaxation in a fixed cell for the elastic constants, 9 runs (20 atoms, 60 k-points): from 11 s to 21 s (both of those: 4 steps) on 16 vCPUs (Intel Xeon), summing to 2.5 min."]}}